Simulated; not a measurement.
{"formula": "FeV3O8", "space_group": "Cm", "property": "magnetic ordering temperature, exchange couplings and magnons", "method": {"name": "r²SCAN linear response, with a classical Monte Carlo", "program": "The DFT code and UppASD 6.0.2"}, "notes": ["These values belong to the calculated collinear order, which may well not be the real one, and another order would have others.", "The spins are turned slightly, with all the electrons free to relax, and the energy is mapped on E = −Σ J e·e over pairs of unit vectors, so a positive J favours parallel spins.", "The response leaves out the U with which the crystal was relaxed.", "The model leaves out anisotropy, which can hold a collinear order against a small gain.", "The Curie–Weiss temperature is much rougher than an ordering temperature, and can have the wrong sign where couplings compete.", "A coupling's neighbours are the number of such pairs that an atom of its first site has, on average.", "An element's sites are numbered as they come in the structure.", "The remaining notes are on the crystal's structure and ground state.", "In our tests on oxides, the gap in r²SCAN with a U missed measured ones by 0.5 eV on average, and was about as often too wide as too narrow.", "r²SCAN+U can choose the wrong magnetic order, or give one to a crystal that really has none."], "caution": "Some of these results are doubtful; see the notes after them.", "structure": {"cell": {"a": 11.943, "b": 3.742, "c": 6.453, "beta": 106.49}, "sites": [["Fe", "2a", 0, 0, 0], ["V", "2a", 0.1088, 0, 0.5807], ["V", "2a", 0.303, 0, 0.0138], ["V", "2a", 0.4109, 0, 0.5895], ["O", "2a", 0.0773, 0, 0.3173], ["O", "2a", 0.1552, 0, 0.9489], ["O", "2a", 0.2607, 0, 0.6668], ["O", "2a", 0.3491, 0, 0.3227], ["O", "2a", 0.4611, 0, 0.9414], ["O", "2a", 0.5773, 0, 0.6117], ["O", "2a", 0.8397, 0, 0.0186], ["O", "2a", 0.9522, 0, 0.6481]], "relaxed_in": "r²SCAN+U (U = 2.5 eV on Fe and 1 eV on V)", "starting_structure": "a calculated one from the Alexandria database"}, "values": {"neel_temperature_K": null, "mean_field_temperature_K": null, "curie_weiss_temperature_K": -504, "model_keeps_the_order": false, "magnon_bandwidth_meV": null, "mean_spins_with_what_they_induce_μB": {"Fe": 4.64, "V2": 0.81, "V3": 1.1}, "chief_couplings": [{"pair": "Fe–V2", "distance_Å": 3.03, "neighbours": 1, "spins": "opposed", "J_meV": -35.5}, {"pair": "Fe–V2", "distance_Å": 3.03, "neighbours": 1, "spins": "parallel", "J_meV": -26.0}, {"pair": "Fe–V2", "distance_Å": 3.59, "neighbours": 1, "spins": "parallel", "J_meV": 21.1}, {"pair": "Fe–V3", "distance_Å": 3.17, "neighbours": 1, "spins": "opposed", "J_meV": 0.15}, {"pair": "Fe–V3", "distance_Å": 3.17, "neighbours": 1, "spins": "parallel", "J_meV": -0.02}, {"pair": "V2–V3", "distance_Å": 3.34, "neighbours": 1, "spins": "opposed", "J_meV": 7.2}, {"pair": "V2–V3", "distance_Å": 3.57, "neighbours": 1, "spins": "parallel", "J_meV": 20.1}, {"pair": "Fe–Fe", "distance_Å": 3.74, "neighbours": 2, "spins": "opposed", "J_meV": -64.9}, {"pair": "V2–V2", "distance_Å": 3.74, "neighbours": 2, "spins": "opposed", "J_meV": -6.7}]}, "ground_state": {"method": "r²SCAN+U", "program": "dft", "energy_above_hull_meV_per_atom": 25, "magnetic_order": "antiferromagnetic"}, "notes_on_the_results": {"notes": ["In this calculation it is an insulator. The moments on V1 (0.22 μB) and O7 (0.16 μB) count as induced, and not as spins. Induced moments are by Hirshfeld's partitioning.", "All of one atom's couplings add up to: Fe +162, V2 +57.8, V3 +17.9 meV. In such a sum each counts as positive where it favours this order. The model fades them out between 7 and 14 Å, and each sum is of the faded ones, though the chief couplings are given whole. Pairs that the crystal's symmetry relates have different couplings in this order, which no Heisenberg model on a rigid lattice would give. The couplings are therefore averaged, and then add up to: Fe +153, V2 +48.4, V3 +17.2 meV. In the model, parallel spins lie 65 meV per spin above this order, with the structure held.", "Cooled in UppASD, the model ends in a spiral or canted state, 6.0 meV per spin below this order. That gain is 14.2% of the cooled state's energy. In that state the Fe–V2 pairs at 3.03 Å that are parallel in this order have a mean cosine of −0.26, and the Fe–V2 pairs at 3.03 Å that are opposed in this order have a mean cosine of −0.36. That is for the averaged couplings. With those that were calculated, a small turn lowers this order's energy.", "In a classical Monte Carlo (UppASD) the cooled state orders at 125 K, against 515 K in mean field. Since that state isn't the collinear order that was calculated, neither of its temperatures is given as a value. Couplings from small turns may not hold so far from the calculated order, so they suggest only that turning some spins would lower it.", "The response is on a k-mesh of 120 points, with a smearing of 0.05 eV.", "With the same couplings, quantum spins that all had one S would have mean-field and Curie–Weiss temperatures (S + 1)/S times as large as these classical ones. But the model's moments differ in size, and if the real spins do too, no such factor holds.", "For Cr, Mn, Fe and Ni, r²SCAN's couplings are usually too strong (judging by Alaei et al., arXiv:2504.15764). Classical spins order too low, which partly hides that in the temperature.", "The remaining notes are on the crystal's structure and ground state.", "Another structure of this formula, one from Alexandria in space group P-1, lies 6 meV per atom below the crystal.", "In its magnetic order, a distortion shifts atoms by up to 0.01 Å, which is averaged out in the structure that is given."]}, "run_times": {"this_property": ["r²SCAN single point (24 atoms, 64 k-points, spin-polarised, light settings): 34 s on 16 vCPUs (AMD EPYC).", "r²SCAN single point with exchange couplings (24 atoms, 120 k-points, spin-polarised): 17 min on 16 vCPUs (Intel Xeon).", "UppASD, classical Heisenberg Monte Carlo temperature scan with the model's ground state (6 spins and 746 couplings per cell, supercells of some thousands of spins): 2.7 min on 2 vCPUs (AMD EPYC).", "Together these used 4.9 vCPU-hours."]}}